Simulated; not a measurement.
{"material": "amorphous Si₈₁La₁₀B₉ oxynitride with 77% N", "family": "silicate glasses and oxynitrides", "design": {"base": "Si", "second": "La", "second_percent": 10, "third": "B", "third_percent": 9, "fourth": null, "fourth_percent": 0, "nitrogen": 77}, "nominal_atomic_percent": {"B": 3.79, "La": 4.21, "N": 44.59, "O": 13.32, "Si": 34.1}, "method": "One cell of this glass, which learned potentials quenched from the melt and DFT then relaxed. One cell's values scatter about the glass's. Springs kept the hot anions from pairing. So fast a quench leaves more disorder than a real glass has, and the composition may really crystallise or unmix. VASP then calculated the cells in r²SCAN+rVV10 at one k-point, without spin. A cell counts as relaxed if no force is over 0.15 eV/Å. A learned potential proposes how the ions follow a strain or a field, and directions in which it slides are pinned. That can leave one cell's modulus a fifth too high. The moduli are Voigt's averages, an upper bound. Neighbours are counted within 1.32 times the cation's usual distance to its three nearest anions, and their means are over the cations. The mean bond length averages each kind of bond's median. The formation energy is from the elements' crystals and molecules, whose runs had their own cutoff and k-meshes, with no correction. The electrons' responses are plain r²SCAN's. The spectrum is of independent electrons on a finer mesh, with the empty bands raised by HSE06's shift. Tauc's line is fitted where α is 30,000 to 200,000 per cm, and no gap is given where it ends well below the cells' lowest transitions. The index is at 633 nm, from ε∞ in a finite field, with that spectrum's dispersion.", "check_against_measurements": {"summary": "Against measurements on dense films and bulk glasses of oxides and oxynitrides, this method's mean error, and its root-mean-square error in a change, were: density 1% low and 5% (45 cases); Young's modulus 18% low and 21% (29 cases); index 1% high and 3% (34 cases); dielectric constant κ 3% low and 37% (76 cases); Tauc gap 13% low and 23% (31 cases, and 1 with no value). Over amorphous materials of all sorts, they were 1% high and 2% for 50 bond lengths, and 1% high and 13% for 53 coordination numbers. No formation energy or thermal conductivity was compared.", "properties": {"density": {"bar": "met", "least_change_taken_as_resolved": "12%"}, "Young's modulus": {"bar": "missed, with an error in a change of 21% (23% among films), against a bar of 11% and 64% for predicting no change", "least_change_taken_as_resolved": "26%"}, "refractive index": {"bar": "missed, with an error in a change of 4.1% among films, against a bar of 3.5% and 19% for predicting no change", "least_change_taken_as_resolved": "7%"}, "dielectric constant κ": {"bar": "missed, with an error in a change of 37% (45% among films), against a bar of 15% and 90% for predicting no change", "least_change_taken_as_resolved": "45%"}, "Tauc gap": {"bar": "missed, with an error in a change of 23%, against a bar of 9% and 39% for predicting no change", "least_change_taken_as_resolved": "26%"}, "mean bond length": {"bar": "missed, with an error in a change of 2.7% among films, against a bar of 2% and 22% for predicting no change", "least_change_taken_as_resolved": "4%"}, "mean coordination number": {"bar": "missed, with an error in a change of 13% (15% among films), against a bar of 10% and 69% for predicting no change", "least_change_taken_as_resolved": "17%"}}}, "atoms_in_the_cell": {"B": 3, "La": 5, "N": 46, "O": 13, "Si": 35}, "density_g_per_cm3": 3.357, "youngs_modulus_gpa": 167.12, "mean_coordination": 4.256, "mean_bond_length_angstrom": 1.875, "formation_energy_ev_per_atom": -1.51, "static_dielectric_constant": 9.684, "refractive_index": 1.966, "tauc_gap_ev": 4.292, "bulk_modulus_gpa": 118.213, "shear_modulus_gpa": 66.088, "electronic_dielectric_constant": 3.758, "hse06_gap_between_levels_at_gamma_ev": 3.995, "failures": [], "structure_from_the_learned_potential": {"cubic_cell_side_angstrom": 10.816, "positions_angstrom": {"B": [[5.79, 7.97, 5.919], [2.035, 0.405, 0.923], [10.316, 2.871, 1.882]], "La": [[3.333, 6.035, 4.639], [4.488, 3.421, 7.308], [2.14, 2.055, 9.51], [9.538, 0.148, 3.869], [5.324, 10.183, 0.667]], "N": [[3.072, 1.319, 4.997], [9.644, 4.605, 5.262], [5.458, 3.324, 1.0], [4.753, 0.731, 6.914], [9.223, 7.544, 3.392], [4.975, 1.726, 9.395], [6.433, 8.935, 6.808], [2.29, 7.217, 7.742], [6.196, 4.348, 9.092], [5.622, 6.333, 0.31], [4.352, 9.27, 8.583], [0.56, 8.001, 9.809], [7.997, 8.1, 0.764], [7.213, 3.594, 3.399], [3.184, 2.816, 2.602], [4.538, 7.443, 6.266], [7.752, 2.83, 10.118], [9.892, 3.755, 2.92], [8.714, 6.951, 6.281], [8.081, 0.564, 7.33], [8.993, 0.3, 10.209], [0.108, 6.072, 7.485], [10.196, 9.783, 1.735], [2.698, 9.572, 6.296], [6.544, 7.21, 9.044], [8.736, 9.276, 5.475], [7.161, 0.469, 5.047], [4.551, 8.014, 2.326], [0.195, 8.74, 6.929], [1.022, 0.474, 10.713], [9.658, 1.724, 1.323], [2.763, 6.671, 0.361], [1.565, 0.493, 2.417], [3.972, 5.471, 8.87], [6.475, 7.712, 4.586], [4.72, 9.989, 4.457], [6.985, 1.194, 1.342], [5.463, 1.812, 3.55], [6.544, 10.208, 9.211], [0.111, 7.24, 1.63], [0.894, 8.774, 3.974], [0.984, 5.859, 4.005], [6.728, 3.064, 6.182], [0.513, 0.302, 5.382], [1.082, 2.851, 4.364], [4.534, 3.873, 4.795]], "O": [[2.531, 4.749, 6.494], [6.468, 9.892, 2.843], [3.33, 0.617, 0.578], [8.732, 4.535, 7.907], [8.779, 9.064, 8.283], [4.033, 5.331, 2.252], [3.023, 3.973, 0.161], [1.696, 2.094, 7.219], [1.988, 9.004, 1.301], [0.856, 2.973, 1.588], [8.219, 5.59, 10.36], [1.603, 4.749, 9.108], [8.954, 2.185, 5.068]], "Si": [[5.109, 0.244, 8.453], [3.9, 2.449, 4.068], [9.509, 5.485, 6.763], [8.228, 10.513, 8.842], [5.452, 5.886, 9.434], [8.76, 3.603, 4.17], [1.057, 9.653, 2.472], [3.47, 8.345, 7.302], [3.924, 3.865, 1.51], [9.393, 8.117, 1.66], [7.92, 4.376, 9.303], [1.634, 2.19, 2.805], [7.474, 10.126, 6.242], [0.199, 4.383, 4.175], [1.471, 1.68, 5.652], [5.464, 8.657, 3.533], [1.734, 5.578, 7.612], [5.947, 0.213, 3.955], [9.366, 8.455, 6.86], [0.711, 7.68, 8.213], [3.825, 10.744, 5.741], [8.271, 1.588, 0.319], [6.4, 2.519, 2.18], [0.162, 7.195, 3.375], [6.006, 8.699, 8.463], [1.086, 9.546, 5.677], [5.98, 2.922, 10.15], [4.286, 6.716, 1.301], [6.105, 3.318, 4.666], [10.298, 0.228, 0.509], [7.738, 1.741, 6.127], [7.27, 6.927, 10.694], [1.317, 7.698, 0.429], [8.223, 7.698, 4.764], [2.814, 5.375, 10.049]]}}, "structure_relaxed_by_dft": {"cubic_cell_side_angstrom": 10.821, "positions_angstrom": {"B": [[5.81, 7.98, 5.928], [2.056, 0.37, 0.921], [10.333, 2.888, 1.878]], "La": [[3.324, 6.051, 4.651], [4.479, 3.39, 7.31], [2.114, 2.028, 9.48], [9.541, 0.188, 3.843], [5.315, 10.118, 0.666]], "N": [[3.071, 1.33, 5.011], [9.656, 4.629, 5.262], [5.464, 3.328, 1.006], [4.76, 0.737, 6.924], [9.221, 7.524, 3.382], [4.975, 1.736, 9.405], [6.454, 8.942, 6.811], [2.3, 7.223, 7.728], [6.193, 4.359, 9.108], [5.606, 6.363, 0.319], [4.362, 9.292, 8.585], [0.568, 8.002, 9.806], [7.994, 8.115, 0.756], [7.201, 3.654, 3.415], [3.194, 2.79, 2.604], [4.545, 7.476, 6.264], [7.754, 2.834, 10.137], [9.89, 3.765, 2.918], [8.724, 6.955, 6.286], [8.092, 0.575, 7.319], [8.996, 0.306, 10.214], [0.127, 6.074, 7.479], [10.198, 9.787, 1.729], [2.695, 9.596, 6.306], [6.532, 7.22, 9.056], [8.752, 9.279, 5.458], [7.171, 0.471, 5.033], [4.513, 7.983, 2.379], [0.196, 8.748, 6.928], [1.049, 0.454, 10.715], [9.698, 1.733, 1.301], [2.752, 6.647, 0.373], [1.574, 0.473, 2.413], [3.95, 5.46, 8.88], [6.484, 7.726, 4.595], [4.727, 10.016, 4.452], [7.039, 1.203, 1.417], [5.475, 1.837, 3.565], [6.551, 10.226, 9.208], [0.098, 7.242, 1.623], [0.89, 8.769, 3.982], [0.997, 5.856, 3.986], [6.725, 3.08, 6.196], [0.512, 0.305, 5.374], [1.083, 2.849, 4.359], [4.527, 3.89, 4.807]], "O": [[2.53, 4.738, 6.493], [6.465, 9.872, 2.826], [3.368, 0.526, 0.602], [8.747, 4.548, 7.928], [8.792, 9.084, 8.278], [4.021, 5.309, 2.267], [3.026, 3.942, 0.157], [1.685, 2.127, 7.211], [1.981, 8.983, 1.301], [0.874, 2.989, 1.604], [8.215, 5.594, 10.374], [1.593, 4.733, 9.117], [8.942, 2.21, 5.048]], "Si": [[5.108, 0.25, 8.47], [3.901, 2.461, 4.083], [9.524, 5.495, 6.771], [8.233, 10.533, 8.838], [5.432, 5.894, 9.442], [8.751, 3.649, 4.165], [1.052, 9.641, 2.476], [3.47, 8.368, 7.307], [3.921, 3.841, 1.515], [9.387, 8.124, 1.659], [7.915, 4.376, 9.316], [1.641, 2.166, 2.807], [7.49, 10.131, 6.228], [0.206, 4.382, 4.165], [1.465, 1.686, 5.646], [5.452, 8.658, 3.551], [1.753, 5.573, 7.623], [5.961, 0.223, 3.924], [9.373, 8.466, 6.856], [0.721, 7.683, 8.205], [3.83, 10.763, 5.743], [8.284, 1.595, 0.34], [6.422, 2.551, 2.197], [0.156, 7.186, 3.368], [6.018, 8.712, 8.461], [1.081, 9.551, 5.67], [5.973, 2.93, 10.162], [4.271, 6.702, 1.327], [6.101, 3.336, 4.68], [10.319, 0.226, 0.498], [7.728, 1.752, 6.117], [7.265, 6.931, 10.705], [1.31, 7.679, 0.422], [8.232, 7.703, 4.762], [2.802, 5.345, 10.068]]}}, "run_times": ["melt and quench on the learned potential PET-MAD-S 1.6 (with VASP's single points, to correct its pressure), 6 runs (100 to 102 atoms): 3,301 to 5,207 s each on 4 vCPUs (AMD EPYC, Intel Xeon).", "r²SCAN+rVV10 relaxation in VASP, 6 runs (100 to 102 atoms): 283 to 1,600 s each on 16 vCPUs (AMD EPYC).", "r²SCAN response to a field in VASP, 4 runs (100 to 102 atoms): 925 to 1,913 s each on 16 vCPUs (AMD EPYC, Intel Xeon).", "r²SCAN+rVV10 force constants in VASP, 4 runs (100 to 102 atoms): 464 to 553 s each on 16 vCPUs (AMD EPYC, Intel Xeon).", "r²SCAN+rVV10 elastic constants in VASP, 6 runs (100 to 102 atoms): 576 to 1,379 s each on 16 vCPUs (AMD EPYC, Intel Xeon).", "HSE06 levels in VASP, 4 runs (100 to 102 atoms): 123 to 154 s each on 16 vCPUs (AMD EPYC).", "r²SCAN optical spectrum in VASP, 4 runs (100 to 102 atoms): 387 to 840 s each on 16 vCPUs (AMD EPYC, Intel Xeon)."]}